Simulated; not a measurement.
{"material": "PbZr₀.₇₅Sn₀.₂₅O₃/La₀.₅Bi₀.₅ScO₃ on BaSnO₃(001)", "family": "junctions of perovskite oxides", "design": {"substrate": "BaSnO3", "face": "001", "first": "PbZr0.75Sn0.25O3", "second": "La0.5Bi0.5ScO3"}, "junction": "PbZr₀.₇₅Sn₀.₂₅O₃/La₀.₅Bi₀.₅ScO₃ on BaSnO₃(001)", "structure": "perovskite", "substrate": "BaSnO₃", "face": "(001)", "method": {"program": "dft", "version": "0.2.0 for most permittivities and relaxations of superlattices", "settings": "PAW at 520 eV. Each layer is relaxed in r²SCAN as a strained bulk crystal. Its band edges are those of a dielectric-dependent hybrid, which is PBE0 with its share of exact exchange set once to the inverse of the layer's electronic permittivity in r²SCAN. r²SCAN adds the shifts from a finer k-mesh and from spin–orbit coupling. The potentials at the atoms of an r²SCAN superlattice line up the two layers, whose middles are held while the interfaces relax, and the barriers are the mean of its two interfaces'."}, "check_against_measurements": {"summary": "The barrier for holes was compared with five measured junctions (Schafranek et al., 2011; Treske et al., 2015; Baniecki et al., 2017; Kim et al., 2019; Hoffmann et al., 2026), which are too few for a verdict. Two of the five are photoemission values that their authors think 0.3 and 0.4 eV too small, and two more junctions were left out since laboratories disagree. Its mean error was 0.58 eV in a value, more than the measured values' mean size of 0.34 eV, and 0.43 eV in a change between two junctions, which beats predicting no change (0.73 eV) only through one of the five. Two barriers calculated as 1.1 eV were measured as 0.16 and 0.30 eV, and one calculated as −0.54 eV as 0.15 eV. HSE06, which hadn't been chosen beforehand, did better on the same five, with 0.37 eV in a value and 0.16 eV in a change. The barrier for electrons did worse than predicting no change, with a mean error of 1.2 eV on six junctions, whose values were derived from valence offsets and gaps, or from tunnelling fits that their authors call underestimates (Kim et al., 2017 and 2019; Cho et al., 2021). Alloys and the gaps are unchecked.", "properties": {"barrier for holes": {"bar": "missed, with too few cases, an error in a change of 0.43 eV, against a bar of 0.35 and 0.73 for predicting no change, and an error in a value of 0.58 eV, against a bar of 0.17", "least_change_taken_as_resolved": "0.75 eV"}}, "failed": {"barrier for electrons": "an error in a change of 0.83 eV, against a bar of 0.13 and 0.27 for predicting no change"}}, "warnings": "An alloy is one small ordered cell, the interfaces are undoped, and the atoms don't vibrate. Whether a layer could be grown, or would relax its strain, separate or take another structure, is untested. Each bulk layer keeps a centre of inversion, so a ferroelectric is calculated unpolarised. The superlattice's free planes can polarise. In five junctions with a titanate, barring their moves in the plane changed the r²SCAN line-up by up to 0.05 eV. Relaxed in the DFT code's r²SCAN, eleven alloys' lattice constants lay from 0.1% below to 0.8% above the interpolated ones, so an alloy's strains can be out by that much. Two B cations in equal amounts are in rock-salt order, whose gap may be far from a random alloy's. The layers share an AO plane at one interface and a BO₂ plane at the other, and the barriers are the mean of the two. Those planes leave no charge even where the cations' valences differ, so any electron gas is left out.", "definitions": "The barrier for electrons is the second layer's conduction edge less the first's, and that for holes is the first's valence edge less the second's. Of the four methods, the last is the result, and the only one that the check against measurements speaks of. The substrate only sets the lattice in the plane. Strain is positive under tension, against a lattice that in an alloy is interpolated linearly between calculated ones.", "barriers_from_the_first_layer_into_the_second_eV": {"r²SCAN": {"electrons": 0.44, "holes": -0.064}, "HSE06": {"electrons": 0.583, "holes": -0.06}, "dielectric-dependent hybrid": {"electrons": 0.621, "holes": 0.019}, "that hybrid with spin–orbit coupling": {"electrons": 0.349, "holes": 0.014}}, "calculated_alignment": "between straddling and staggered, as one barrier is under 0.1 eV", "layers": [{"material": "PbZr₀.₇₅Sn₀.₂₅O₃", "is_an_ordered_model_of_an_alloy": true, "strains_along_the_cell_vectors_in_the_plane_percent": [0.31, 0.31], "principal_strains_in_the_plane_percent": [0.31, 0.31], "strain_along_the_growth_percent": -0.37, "mean_bonds_A": {"Zr–O": 2.104, "Sn–O": 2.077}, "mean_B_O_B_angles_degrees": {"in the plane": 158.9, "across the plane": 158.2}, "electronic_permittivity_r2scan": 5.82, "share_of_exact_exchange": 0.172, "orbitals_of_the_edges_r2scan": {"valence": {"O 2p": 0.758, "Pb 6s": 0.232, "Pb 6p": 0.005}, "conduction": {"O 2s": 0.158, "O 2p": 0.075, "Zr 4s": 0.008, "Zr 5s": 0.012, "Zr 4d": 0.079, "Sn 5s": 0.007, "Pb 6p": 0.66}}, "gap_eV": {"r²SCAN": 3.098, "HSE06": 3.695, "dielectric-dependent hybrid": 3.83, "that hybrid with spin–orbit coupling": 3.494}, "structure_before_relaxing_A": {"symbols": ["O", "O", "O", "O", "O", "O", "O", "O", "O", "O", "O", "O", "Zr", "Zr", "Zr", "Sn", "Pb", "Pb", "Pb", "Pb"], "cell": [[5.842, 0.0, 0.0], [0.0, 5.842, 0.0], [0.0, 0.0, 8.220765]], "positions": [[1.31445, 1.60655, -0.205529], [4.23545, 1.31445, 0.205529], [1.60655, 4.52755, -0.205529], [4.52755, 4.23545, 0.205529], [0.292087, 0.0, 2.055191], [2.628913, 2.921, 2.055191], [1.31445, 1.60655, 4.315911], [4.23545, 1.31445, 3.904854], [1.60655, 4.52755, 4.315911], [4.52755, 4.23545, 3.904854], [-0.292087, 0.0, 6.165574], [3.213087, 2.921, 6.165574], [0.0, 0.0, 0.0], [2.921, 2.921, 0.0], [0.0, 0.0, 4.110382], [2.921, 2.921, 4.110382], [2.921, 0.0, 2.055191], [0.0, 2.921, 2.055191], [2.921, 0.0, 6.165574], [0.0, 2.921, 6.165574]]}, "structure_after_relaxing_A": {"symbols": ["O", "O", "O", "O", "O", "O", "O", "O", "O", "O", "O", "O", "Zr", "Zr", "Zr", "Sn", "Pb", "Pb", "Pb", "Pb"], "cell": [[5.842, 0.0, 0.0], [0.0, 5.842, 0.0], [0.004081, -0.00697, 8.20592]], "positions": [[1.257082, 1.661365, 7.9132], [4.174967, 1.256241, 0.297038], [1.671114, 4.578789, 7.908882], [4.588998, 4.173665, 0.29272], [0.394242, 0.030595, 2.054587], [2.529983, 2.957155, 2.069502], [1.356043, 1.583764, 4.414883], [4.249873, 1.349103, 3.794487], [1.596207, 4.485926, 4.411434], [4.490038, 4.251266, 3.791038], [5.451839, -0.037566, 6.151333], [3.316097, 2.877875, 6.136418], [0.0, 0.0, -0.0], [2.921, 2.921, 0.0], [0.00204, -0.003485, 4.10296], [2.92304, 2.917515, 4.10296], [2.966053, -0.062445, 2.071853], [-0.054402, 2.862638, 2.066313], [2.880028, 0.055474, 6.134067], [0.058483, 2.972392, 6.139608]]}}, {"material": "La₀.₅Bi₀.₅ScO₃", "is_an_ordered_model_of_an_alloy": true, "strains_along_the_cell_vectors_in_the_plane_percent": [2.22, 2.22], "principal_strains_in_the_plane_percent": [2.22, 2.22], "strain_along_the_growth_percent": -1.57, "mean_bonds_A": {"Sc–O": 2.136}, "mean_B_O_B_angles_degrees": {"in the plane": 146.5, "across the plane": 143.7}, "electronic_permittivity_r2scan": 5.32, "share_of_exact_exchange": 0.188, "orbitals_of_the_edges_r2scan": {"valence": {"O 2p": 0.817, "La 5d": 0.007, "La 4f": 0.009, "Bi 6s": 0.144, "Bi 6p": 0.015}, "conduction": {"O 2s": 0.051, "O 2p": 0.166, "Sc 3d": 0.214, "La 5d": 0.019, "La 4f": 0.03, "Bi 6p": 0.507}}, "gap_eV": {"r²SCAN": 3.474, "HSE06": 4.218, "dielectric-dependent hybrid": 4.471, "that hybrid with spin–orbit coupling": 3.858}, "structure_before_relaxing_A": {"symbols": ["O", "O", "O", "O", "O", "O", "O", "O", "O", "O", "O", "O", "Sc", "Sc", "Sc", "Sc", "La", "Bi", "La", "Bi"], "cell": [[5.842, 0.0, 0.0], [0.0, 5.842, 0.0], [0.0, 0.0, 7.97612]], "positions": [[1.31445, 1.60655, -0.199409], [4.23545, 1.31445, 0.199409], [1.60655, 4.52755, -0.199409], [4.52755, 4.23545, 0.199409], [0.292092, 0.0, 1.99403], [2.628908, 2.921, 1.99403], [1.31445, 1.60655, 4.187468], [4.23545, 1.31445, 3.788651], [1.60655, 4.52755, 4.187468], [4.52755, 4.23545, 3.788651], [-0.292092, 0.0, 5.98209], [3.213092, 2.921, 5.98209], [0.0, 0.0, 0.0], [2.921, 2.921, 0.0], [0.0, 0.0, 3.98806], [2.921, 2.921, 3.98806], [2.921, 0.0, 1.99403], [0.0, 2.921, 1.99403], [2.921, 0.0, 5.98209], [0.0, 2.921, 5.98209]]}, "structure_after_relaxing_A": {"symbols": ["O", "O", "O", "O", "O", "O", "O", "O", "O", "O", "O", "O", "Sc", "Sc", "Sc", "Sc", "La", "Bi", "La", "Bi"], "cell": [[5.842, 0.0, 0.0], [0.0, 5.842, 0.0], [0.0, 0.0, 7.955]], "positions": [[1.157662, 1.772072, 7.46725], [4.036855, 1.130941, 0.349092], [1.805145, 4.711059, 7.605908], [4.684338, 4.069928, 0.487751], [0.576789, 0.204099, 1.98875], [2.251685, 3.100073, 1.98875], [1.157662, 1.772072, 4.465251], [4.036855, 1.130941, 3.628408], [1.805145, 4.711059, 4.326592], [4.684338, 4.069928, 3.48975], [5.265211, -0.204099, 5.96625], [3.590315, 2.741927, 5.96625], [0.0, 0.0, 0.0], [2.921, 2.921, 0.0], [0.0, 0.0, 3.9775], [2.921, 2.921, 3.9775], [2.927516, -0.245075, 1.98875], [-0.065395, 2.747959, 1.98875], [2.914484, 0.245075, 5.96625], [0.065395, 3.094041, 5.96625]]}}], "superlattice": {"thicknesses_A": {"La₀.₅Bi₀.₅ScO₃": 21.9, "PbZr₀.₇₅Sn₀.₂₅O₃": 26.7}, "atoms_held": [1, 3, 6, 8, 11, 14, 17, 20, 23, 26, 29, 31, 34, 36, 39, 42, 45, 48, 51, 53, 56, 59, 63, 66, 70, 73, 76, 79, 82, 85, 89, 92, 95, 98, 102, 105, 108, 111, 115, 118], "structure_before_relaxing_A": {"symbols": ["O", "O", "O", "O", "O", "O", "O", "O", "O", "O", "O", "O", "O", "O", "O", "O", "O", "O", "O", "O", "O", "O", "O", "O", "O", "O", "O", "O", "O", "O", "O", "O", "O", "Sc", "Sc", "Sc", "Sc", "Sc", "Sc", "Sc", "Sc", "Sc", "Sc", "Sc", "La", "La", "La", "Bi", "Bi", "Bi", "La", "La", "Bi", "Bi", "Bi", "O", "O", "O", "O", "O", "O", "O", "O", "O", "O", "O", "O", "O", "O", "O", "O", "O", "O", "O", "O", "O", "O", "O", "O", "O", "O", "O", "O", "O", "O", "O", "O", "O", "O", "O", "O", "O", "O", "O", "Zr", "Zr", "Zr", "Zr", "Zr", "Zr", "Zr", "Zr", "Zr", "Zr", "Sn", "Sn", "Sn", "Pb", "Pb", "Pb", "Pb", "Pb", "Pb", "Pb", "Pb", "Pb", "Pb", "Pb", "Pb", "Pb"], "cell": [[5.842, 0.0, 0.0], [0.0, 5.842, 0.0], [0.013263, -0.022652, 48.54549]], "positions": [[1.170925, 1.749419, 48.05774], [1.157662, 1.772072, 7.46725], [1.157662, 1.772072, 15.42225], [4.036855, 1.130941, 8.304092], [4.036855, 1.130941, 16.259092], [1.818408, 4.688406, 48.196398], [1.805145, 4.711059, 7.605908], [1.805145, 4.711059, 15.560908], [4.684338, 4.069928, 8.442751], [4.684338, 4.069928, 16.397751], [0.576789, 0.204099, 1.98875], [0.576789, 0.204099, 9.94375], [0.576789, 0.204099, 17.89875], [2.251685, 3.100073, 1.98875], [2.251685, 3.100073, 9.94375], [2.251685, 3.100073, 17.89875], [1.157662, 1.772072, 4.465251], [1.157662, 1.772072, 12.420251], [1.157662, 1.772072, 20.375251], [4.036855, 1.130941, 3.628408], [4.036855, 1.130941, 11.583408], [4.036855, 1.130941, 19.538408], [1.805145, 4.711059, 4.326592], [1.805145, 4.711059, 12.281592], [1.805145, 4.711059, 20.236592], [4.684338, 4.069928, 3.48975], [4.684338, 4.069928, 11.44475], [4.684338, 4.069928, 19.39975], [5.265211, 5.637901, 5.96625], [5.265211, 5.637901, 13.92125], [3.590315, 2.741927, 5.96625], [3.590315, 2.741927, 13.92125], [3.590315, 2.741927, 21.87625], [-0.0, -0.0, -0.0], [5.842, -0.0, 7.955], [5.842, -0.0, 15.91], [2.921, 2.921, 7.955], [2.921, 2.921, 15.91], [5.842, -0.0, 3.9775], [5.842, -0.0, 11.9325], [5.842, -0.0, 19.8875], [2.921, 2.921, 3.9775], [2.921, 2.921, 11.9325], [2.921, 2.921, 19.8875], [2.927516, 5.596925, 1.98875], [2.927516, 5.596925, 9.94375], [2.927516, 5.596925, 17.89875], [5.776605, 2.747959, 1.98875], [5.776605, 2.747959, 9.94375], [5.776605, 2.747959, 17.89875], [2.914484, 0.245075, 5.96625], [2.914484, 0.245075, 13.92125], [0.065395, 3.094041, 5.96625], [0.065395, 3.094041, 13.92125], [0.065395, 3.094041, 21.87625], [1.254021, 1.666593, 23.63501], [1.258102, 1.659623, 31.84093], [1.262183, 1.652653, 40.04685], [4.175987, 1.254499, 24.224768], [4.180068, 1.247529, 32.430688], [4.184149, 1.240559, 40.636608], [4.174967, 1.256241, 0.297038], [1.668053, 4.584017, 23.630692], [1.672134, 4.577047, 31.836612], [1.676215, 4.570077, 40.042532], [4.590018, 4.171923, 24.22045], [4.594099, 4.164953, 32.42637], [4.59818, 4.157983, 40.63229], [4.588998, 4.173665, 0.29272], [0.395262, 0.028853, 25.982317], [0.399343, 0.021883, 34.188237], [0.403424, 0.014913, 42.394157], [2.531003, 2.955413, 25.997232], [2.535084, 2.948443, 34.203152], [2.539165, 2.941473, 42.409072], [1.357063, 1.582022, 28.342613], [1.361144, 1.575052, 36.548533], [1.365225, 1.568082, 44.754453], [4.250893, 1.347361, 27.722217], [4.254974, 1.340391, 35.928137], [4.259055, 1.333421, 44.134057], [1.597227, 4.484184, 28.339164], [1.601308, 4.477214, 36.545084], [1.605389, 4.470244, 44.751004], [4.491058, 4.249524, 27.718768], [4.495139, 4.242554, 35.924688], [4.49922, 4.235584, 44.130608], [5.448778, 5.809662, 21.873143], [5.452859, 5.802692, 30.079063], [5.45694, 5.795722, 38.284983], [5.461021, 5.788752, 46.490903], [3.317117, 2.876133, 30.064148], [3.321198, 2.869163, 38.270068], [3.325279, 2.862193, 46.475988], [5.84302, -0.001742, 23.92773], [5.847101, -0.008712, 32.13365], [5.851182, -0.015682, 40.33957], [2.92202, 2.919258, 23.92773], [2.926101, 2.912288, 32.13365], [2.930182, 2.905318, 40.33957], [2.921, 2.921, -0.0], [5.84506, -0.005227, 28.03069], [5.849141, -0.012197, 36.23661], [5.853222, -0.019167, 44.44253], [2.92406, 2.915773, 28.03069], [2.928141, 2.908803, 36.23661], [2.932222, 2.901833, 44.44253], [2.967073, 5.777813, 25.999583], [2.971154, 5.770843, 34.205503], [2.975235, 5.763873, 42.411423], [5.788618, 2.860896, 25.994043], [5.792699, 2.853926, 34.199963], [5.79678, 2.846956, 42.405883], [2.876967, 0.060702, 21.855877], [2.881048, 0.053732, 30.061797], [2.885129, 0.046762, 38.267717], [2.88921, 0.039792, 46.473637], [0.059503, 2.97065, 30.067338], [0.063584, 2.96368, 38.273258], [0.067665, 2.95671, 46.479178]]}, "structure_after_relaxing_A": {"symbols": ["O", "O", "O", "O", "O", "O", "O", "O", "O", "O", "O", "O", "O", "O", "O", "O", "O", "O", "O", "O", "O", "O", "O", "O", "O", "O", "O", "O", "O", "O", "O", "O", "O", "Sc", "Sc", "Sc", "Sc", "Sc", "Sc", "Sc", "Sc", "Sc", "Sc", "Sc", "La", "La", "La", "Bi", "Bi", "Bi", "La", "La", "Bi", "Bi", "Bi", "O", "O", "O", "O", "O", "O", "O", "O", "O", "O", "O", "O", "O", "O", "O", "O", "O", "O", "O", "O", "O", "O", "O", "O", "O", "O", "O", "O", "O", "O", "O", "O", "O", "O", "O", "O", "O", "O", "O", "Zr", "Zr", "Zr", "Zr", "Zr", "Zr", "Zr", "Zr", "Zr", "Zr", "Sn", "Sn", "Sn", "Pb", "Pb", "Pb", "Pb", "Pb", "Pb", "Pb", "Pb", "Pb", "Pb", "Pb", "Pb", "Pb"], "cell": [[5.842, 0.0, 0.0], [0.0, 5.842, 0.0], [0.013263, -0.022652, 48.54549]], "positions": [[1.133856, 1.820408, 48.405995], [1.157662, 1.772072, 7.46725], [1.117828, 1.80473, 15.451242], [4.036855, 1.130941, 8.304092], [4.00085, 1.126491, 16.230812], [1.778379, 4.704515, 48.354873], [1.805145, 4.711059, 7.605908], [1.771203, 4.72204, 15.576696], [4.684338, 4.069928, 8.442751], [4.588696, 4.158492, 16.424939], [0.537096, 0.315314, 2.016232], [0.576789, 0.204099, 9.94375], [0.556464, 0.304352, 17.875233], [2.323443, 3.048122, 1.99812], [2.251685, 3.100073, 9.94375], [2.30339, 3.081348, 17.900538], [1.126195, 1.797103, 4.426999], [1.157662, 1.772072, 12.420251], [1.020165, 1.886111, 20.114194], [4.039407, 1.163007, 3.64144], [4.036855, 1.130941, 11.583408], [4.065069, 1.161594, 19.484808], [1.762306, 4.719343, 4.311788], [1.805145, 4.711059, 12.281592], [1.737098, 4.691206, 20.149657], [4.550046, 4.200956, 3.539084], [4.684338, 4.069928, 11.44475], [4.767883, 4.018508, 19.635275], [5.26133, 5.703364, 5.990588], [5.265211, 5.637901, 13.92125], [3.579649, 2.728513, 5.978702], [3.590315, 2.741927, 13.92125], [3.469827, 3.023421, 21.901862], [0.002044, -0.07557, -0.020388], [5.842, -0.0, 7.955], [5.800442, -0.025815, 15.886033], [2.921, 2.921, 7.955], [2.964507, 2.939406, 15.905385], [5.79953, -0.053071, 4.021199], [5.842, 0.0, 11.9325], [5.839589, 0.071966, 19.866067], [2.985499, 2.954809, 3.995052], [2.921, 2.921, 11.9325], [2.87044, 2.845977, 19.901811], [2.978, 5.604102, 2.040275], [2.927516, 5.596925, 9.94375], [2.937097, 5.58432, 17.862237], [5.952497, 2.498501, 1.917295], [5.776605, 2.747959, 9.94375], [5.930976, 2.612541, 17.948805], [2.913333, 0.237384, 5.957707], [2.914484, 0.245075, 13.92125], [0.084217, 3.045219, 5.954481], [0.065395, 3.094041, 13.92125], [-0.16333, 3.33529, 21.629473], [1.328342, 1.609603, 23.607688], [1.258102, 1.659623, 31.84093], [1.24697, 1.68012, 40.058179], [4.253632, 1.332983, 24.265727], [4.180068, 1.247529, 32.430688], [4.209121, 1.280155, 40.633358], [4.172817, 1.311156, 0.429433], [1.638501, 4.548908, 23.615474], [1.672134, 4.577047, 31.836612], [1.689382, 4.604454, 40.064577], [4.523361, 4.260602, 24.286914], [4.594099, 4.164953, 32.42637], [4.567903, 4.197433, 40.615759], [4.509209, 4.243828, 0.407626], [0.406466, -0.139431, 25.994887], [0.399343, 0.021883, 34.188237], [0.394031, 0.125623, 42.392191], [2.558832, 3.025325, 26.014957], [2.535084, 2.948443, 34.203152], [2.540182, 3.022462, 42.389694], [1.40983, 1.545376, 28.344814], [1.361144, 1.575052, 36.548533], [1.359215, 1.59113, 44.681492], [4.289387, 1.382427, 27.758435], [4.254974, 1.340391, 35.928137], [4.318583, 1.411384, 44.131068], [1.577618, 4.4616, 28.378555], [1.601308, 4.477214, 36.545084], [1.604198, 4.496632, 44.676463], [4.462814, 4.289941, 27.709191], [4.495139, 4.242554, 35.924688], [4.42061, 4.305523, 44.180372], [5.44171, 5.574183, 21.897585], [5.469566, 5.710105, 30.079403], [5.45694, 5.795722, 38.284983], [5.589293, 6.03706, 46.493456], [3.332176, 2.945615, 30.073275], [3.321198, 2.869163, 38.270068], [3.183883, 3.010955, 46.46625], [5.856586, 0.078139, 23.965606], [5.847101, -0.008712, 32.13365], [5.833662, -0.036603, 40.330715], [2.891925, 2.902976, 23.965661], [2.926101, 2.912288, 32.13365], [2.938089, 2.894223, 40.325836], [2.951807, 2.905653, -0.028754], [5.857374, 0.06143, 28.039395], [5.849141, -0.012197, 36.23661], [5.814, -0.077154, 44.440256], [2.925535, 2.915457, 28.046091], [2.928141, 2.908803, 36.23661], [2.921554, 2.877898, 44.409441], [3.003351, 5.713473, 25.996645], [2.971154, 5.770843, 34.205503], [2.914942, 5.642816, 42.39216], [5.741051, 3.077561, 25.985909], [5.792699, 2.853926, 34.199963], [5.821511, 2.66521, 42.395832], [2.833085, -0.039584, 21.897764], [2.869596, -0.004078, 30.052829], [2.885129, 0.046762, 38.267717], [2.834267, -0.241634, 46.452774], [0.04444, 3.064945, 30.073333], [0.063584, 2.96368, 38.273258], [0.063672, 2.609334, 46.442452]]}}, "run_times": ["r²SCAN relaxation of a strained layer in the DFT code, 4 runs (20 atoms): 51 to 175 s each on 16 vCPUs (AMD EPYC, Intel Xeon).", "r²SCAN bands and permittivity of a strained layer in the DFT code, 2 runs (20 atoms): 371 to 426 s each on 16 vCPUs (Intel Xeon).", "r²SCAN, HSE06, dielectric-dependent hybrid and spin–orbit levels of a strained layer in the DFT code, 2 runs (20 atoms): 278 to 281 s each on 16 vCPUs (AMD EPYC, Intel Xeon).", "r²SCAN relaxation of the superlattice (120 atoms): 425 s on 16 vCPUs (AMD EPYC)."]}